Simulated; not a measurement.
{"property": "formation energy and charge levels of a defect in a 2D semiconductor or insulator", "host": "monolayer MoSSe (Janus 2H)", "formula": "MoSSe", "defect": "an adatom of Sb on the S face", "symbol": "Sb_ad", "series": ["Adatoms on the S face, in monolayer MoSSe, with what is put in changing", "Monolayers with Sb as an adatom, with the host changing"], "method": "Plane-wave PAW DFT in our DFT code, on a free-standing monolayer that repeats only in its plane, with no symmetry and no vibrations. r²SCAN+rVV10 made 88 rough relaxations in a cell of 48 sites at one k-point, from different sites, remade bonds, random moves and net spins, and from the lowest neutral shapes among 120 relaxations in a learned potential. The search had no starts from the learned potential PET-MAD. In 3,051 other cases its starts gave a neutral form over 0.1 eV (4% of a typical gap) below the other first starts' in 1.0%, and such a form of another defect in 2.4%. That test covered only neutral states. r²SCAN+rVV10 relaxed the lowest few at each charge in the main cell of 108 sites at Γ, and HSE06, which has no dispersion here, relaxed the lowest few of those, and each charge's shape at the next. r²SCAN+rVV10 also tried HSE06's lowest. rev-vdW-DF2 relaxed only r²SCAN+rVV10's lowest, or failing that HSE06's. Each of these three functionals has its own lattice, which is held. Forces were brought under 0.025 eV/Å. The charges from −2 to +2 were tried. The screened hybrid is a single point on HSE06's structure. It is r²SCAN with a share of exact exchange that follows the sheet's calculated screening, from 6% at short range to 100% at long range. Spin–orbit coupling is only in the values that name it, which are single points with any moment along the normal. Each listed charge's lowest state in the main cell was tested by our DFT code's search for lower electronic states. A charged cell is corrected to a lone defect by our own form of the dielectric-slab correction (after Komsa and others, Phys. Rev. X 4, 031044), with r²SCAN+rVV10's static polarisabilities and the far atoms' potentials. The large cell has 243 sites.", "lab_check_and_known_error": "This kind missed its lab check for levels, sites and ionisation energies, and passed it for the type of doping. The levels were measured by tunnelling in Mo and W dichalcogenides on substrates, while these sheets are free, and are themselves uncertain by 0.1 to 0.35 eV. With spin–orbit shifts added, HSE06's one-electron levels missed 21 measured depths by 0.30 eV on average (14% of the gap, against a mark of 10%), mostly by being shallower, and ordered 87% of clearly different pairs rightly. Its charge transition levels missed 12 by 0.29 eV (15%), the screened hybrid's by 0.27 (14%), and both ordered only 55% rightly. HSE06 had the measured type of doping in 24 of 26 cases, and the site, shape or spin in 10 of 14, some of them measured on thicker crystals, and two hosts' ionisation energies missed by 3% on average. Before doubtful measurements were set aside those were 25 of 29, 10 of 15 and, for three hosts, 6%. No formation energy was checked against a measurement. In r²SCAN+rVV10, and mostly in Mo and W dichalcogenides, a cell about twice as large moved formation energies and levels by 0.02 eV on average (under 1% of the mean energy or gap), though a shallow carrier's can move by 0.2. In that functional VASP repeated 49 formation energies to 0.02 eV on average (0.7% of their mean size), and 99 levels to under 0.01 eV (0.3% of the gap). In 59 cases from across this kind, a search with three times the starts found an HSE06 state that was over 0.1 eV lower (4% of a typical gap) at 10 of 195 charges, by up to 0.85 eV, though at none in a Mo or W dichalcogenide.", "definitions": "A defect counts as named while its guests stay near their sites and no other atom leaves its own by most of a bond. Other defects of the same atoms, such as swaps, weren't searched in full. Charge transition levels are thermodynamic, between the lowest shapes and spins found at each charge, and include the weakly screened energy of charging a sheet in vacuum. Of the band gaps, only the screened hybrid's and G₀W₀'s have that energy too, so a level just beyond another method's edge (a negative depth) can be inside a free sheet's gap. The screened hybrid's depths can be a few tenths of an eV too large, as its gap is mostly wider than G₀W₀'s and lacks spin–orbit coupling. A substrate or a dielectric would narrow the gap, and make donors and acceptors shallower. A carrier spreads over the cell if its mean weight on the outer half of the atoms is over 60% of that on all. A charge that is only such a carrier isn't counted, and a method that doesn't hold a charge has no value for its levels. A defect that is positive at mid-gap acts as a donor, and one that is negative as an acceptor, while a neutral one may still be a deep trap. There two charges are given where a level lies within 0.1 eV, and a neutral defect's spread carrier counts as given up. The screening length is 2π times the in-plane polarisability. One-electron levels are Kohn–Sham eigenvalues above that method's valence band, aligned by the far atoms with no charge correction. They're among the ten bands on either side of the last filled one, less those that spread over the cell. Without spin or spin–orbit coupling each holds two electrons. HSE06's solid reservoirs have r²SCAN+rVV10's cells, which are scaled to its own minimum unless they hold layers, chains or molecules. In a limit that is rich in one of the host's elements, the monolayer sets the other's, and no further compound is considered. A method in which the monolayer is unstable against its elements has no such limits. Heights count from the bent sheet, and nearest atoms are in Å from the defect's middle, with z along the normal. Moments are Hirshfeld's. A small v is a vacancy.", "notes": ["Sb_ad(0) is counted, in r²SCAN+rVV10 and the runs that start from it, with a net spin of 1 μB and another shape. There: One Sb lies 2.38 Å beyond the sheet's outer plane of atoms, in line with a site of S along the normal, with 1 S at 2.39 Å.", "At the charge +2, HSE06 didn't hold a further hole at the defect.", "At the charge -2, r²SCAN+rVV10 didn't hold a further electron at the defect.", "In the screened hybrid the charge -1 is stable over less than 0.15 eV, which is within the method's error."], "host_values": {"vacuum": "Energies count from the mean of the two faces' vacuum levels. In HSE06 that of the S face, at positive z, lies 0.78 eV above the Se face's.", "lattice_constants_Å": {"HSE06": [3.215], "r²SCAN+rVV10": [3.237], "rev-vdW-DF2": [3.236]}, "bonds_in_HSE06_Å": {"Mo–S": [2.4], "Mo–Se": [2.5]}, "band_gap_eV": {"HSE06": 2.1, "screened hybrid": 2.59, "r²SCAN+rVV10": 1.67, "rev-vdW-DF2": 1.61, "r²SCAN+rVV10 with spin–orbit coupling": 1.6, "G₀W₀ from r²SCAN, on HSE06's structure": 2.33}, "valence_band_from_the_vacuum_eV": {"HSE06": -6.07, "screened hybrid": -6.33, "r²SCAN+rVV10": -5.88, "rev-vdW-DF2": -5.86, "r²SCAN+rVV10 with spin–orbit coupling": -5.82}, "static_screening_length_in_r²SCAN+rVV10_Å": 46.3, "formation_energy_eV_per_formula_unit": {"HSE06": -2.58, "r²SCAN+rVV10": -2.38, "rev-vdW-DF2": -2.23}}, "formation_energy_when_neutral_eV": {"caution": "Some of these results are doubtful; see the notes after them.", "from solid Sb (R-3m)": {"HSE06": 2.45, "r²SCAN+rVV10": 2.48, "rev-vdW-DF2": 2.39, "r²SCAN+rVV10 in the large cell": 2.48}, "notes_on_the_results": {"caution": ["At the charge 0, r²SCAN+rVV10 has another shape or spin than HSE06, and rev-vdW-DF2 starts from that."]}}, "energy_released_as_the_free_neutral_atom_joins_the_sheet_eV": {"HSE06": 0.04, "r²SCAN+rVV10": 0.31, "rev-vdW-DF2": 0.53, "r²SCAN+rVV10 in the large cell": 0.31}, "charge_with_the_Fermi_level_at_mid_gap": {"HSE06": "+1 or 0", "screened hybrid": "+1 or 0", "r²SCAN+rVV10": "+1 or 0", "rev-vdW-DF2": "0"}, "charges_stable_within_the_gap": {"HSE06": [1, 0], "screened hybrid": [1, 0, -1]}, "charge_transition_levels": [{"transition": "(+1/0)", "caution": "Some of these results are doubtful; see the notes after them.", "from_the_vacuum_eV": {"HSE06": -5.08, "screened hybrid": -5.07, "r²SCAN+rVV10": -5.07, "rev-vdW-DF2": -5.26, "r²SCAN+rVV10 with spin–orbit coupling": -5.12, "r²SCAN+rVV10 in the large cell": -5.05}, "above_the_valence_band_eV": {"HSE06": 0.99, "screened hybrid": 1.26, "r²SCAN+rVV10": 0.81, "rev-vdW-DF2": 0.61, "r²SCAN+rVV10 with spin–orbit coupling": 0.69, "r²SCAN+rVV10 in the large cell": 0.83}, "below_the_conduction_band_eV": {"HSE06": 1.11, "screened hybrid": 1.33, "r²SCAN+rVV10": 0.86, "rev-vdW-DF2": 1.01, "r²SCAN+rVV10 with spin–orbit coupling": 0.9, "r²SCAN+rVV10 in the large cell": 0.84}, "notes_on_the_results": {"caution": ["At the charge 0, r²SCAN+rVV10 has another shape or spin than HSE06, and rev-vdW-DF2 starts from that."]}}, {"transition": "(0/-1)", "caution": "Some of these results are doubtful; see the notes after them.", "from_the_vacuum_eV": {"HSE06": -3.61, "screened hybrid": -3.78, "r²SCAN+rVV10": -3.92, "rev-vdW-DF2": -4.16, "r²SCAN+rVV10 with spin–orbit coupling": -3.92, "r²SCAN+rVV10 in the large cell": -3.94}, "above_the_valence_band_eV": {"HSE06": 2.45, "screened hybrid": 2.56, "r²SCAN+rVV10": 1.96, "rev-vdW-DF2": 1.71, "r²SCAN+rVV10 with spin–orbit coupling": 1.9, "r²SCAN+rVV10 in the large cell": 1.94}, "below_the_conduction_band_eV": {"HSE06": -0.35, "screened hybrid": 0.03, "r²SCAN+rVV10": -0.29, "rev-vdW-DF2": -0.09, "r²SCAN+rVV10 with spin–orbit coupling": -0.3, "r²SCAN+rVV10 in the large cell": -0.27}, "notes_on_the_results": {"caution": ["At the charge 0, r²SCAN+rVV10 has another shape or spin than HSE06, and rev-vdW-DF2 starts from that. At the charge -1 the carrier is lower when spread over the cell in HSE06, where a higher state that holds it is counted."]}}], "agreement_of_the_methods": "HSE06, r²SCAN+rVV10 and rev-vdW-DF2 agree on the sign of the formation energy from the elements, and span 0.09 eV, or 4% of the largest. HSE06, screened hybrid, r²SCAN+rVV10 and rev-vdW-DF2 agree on its charge at mid-gap, though a level lies close to there. From the vacuum, the 4 functionals' (+1/0) levels span 0.19 eV, or 9% of HSE06's gap. From the vacuum, the 4 functionals' (0/-1) levels span 0.55 eV, or 26% of HSE06's gap.", "states": [{"charge": 1, "method": "HSE06", "net_spin_μB": 2, "structure": "One Sb lies 2.44 Å beyond the sheet's outer plane of atoms, in line with a site of S along the normal, with 1 S at 2.48 Å.", "largest_moments_μB": ["Sb 1.74"], "Bader_charges_e": ["Sb +0.65"], "one_electron_levels_in_the_gap_eV": {"HSE06": ["1.97: up, empty, 37% on Mo, 27% on Sb, 22% on S, 14% on Se", "1.59 (×2): down, empty, 64% on Sb, 17% on Mo, 15% on S"], "r²SCAN+rVV10 with spin–orbit coupling": ["0.93: empty", "1.25: empty", "1.52: empty"]}, "charge_correction_eV": 0.92, "nearest_atoms": ["Sb 0.00 0.00 4.06", "S 0.02 -0.02 1.58", "S -1.60 2.79 1.62", "S -3.22 -0.02 1.62", "S 1.64 2.79 1.62", "S -1.60 -2.82 1.62", "S 3.26 -0.02 1.62", "S 1.64 -2.82 1.62"]}, {"charge": 0, "method": "HSE06", "net_spin_μB": 3, "structure": "One Sb lies 3.37 Å beyond the sheet's outer plane of atoms, in a hollow, with 3 S at 3.85 Å. No covalent bond's length joins the Sb to the sheet.", "largest_moments_μB": ["Sb 2.80"], "Bader_charges_e": ["Sb +0.06"], "one_electron_levels_in_the_gap_eV": {"HSE06": ["0.30 (×2): up, filled, 93% on Sb, 5% on S", "0.53: up, filled, 73% on Sb, 14% on S, 11% on Mo"], "r²SCAN+rVV10 with spin–orbit coupling": ["0.30: filled", "0.92: filled", "1.14: filled", "1.58: empty"]}, "nearest_atoms": ["Sb 0.00 0.00 4.98", "S 0.00 -1.85 1.60", "S 1.61 0.93 1.60", "S -1.61 0.93 1.60", "S 3.22 -1.85 1.60", "S -3.22 -1.85 1.60", "S 0.00 3.72 1.60"], "next_states_found": [{"higher_by_eV": {"HSE06": 0.12}, "net_spin_μB": 1, "structure": "One Sb lies 2.40 Å beyond the sheet's outer plane of atoms, in line with a site of S along the normal, with 1 S at 2.40 Å."}]}, {"charge": -1, "method": "HSE06", "net_spin_μB": 0, "structure": "One Sb lies 2.35 Å beyond the sheet's outer plane of atoms, in line with a site of S along the normal, with 1 S at 2.32 Å.", "Bader_charges_e": ["Sb +0.12"], "one_electron_levels_in_the_gap_eV": {"HSE06": ["1.60 (×2): filled, 56% on Sb, 23% on Mo, 16% on S, 6% on Se"], "r²SCAN+rVV10 with spin–orbit coupling": ["1.20 (×2): filled", "1.44 (×2): filled"]}, "charge_correction_eV": 0.82, "nearest_atoms": ["Sb 0.00 0.00 3.92", "S 0.01 0.00 1.61", "S -3.18 0.01 1.58", "S -1.59 2.76 1.58", "S -1.58 -2.77 1.58", "S 1.61 2.76 1.58", "S 1.60 -2.77 1.58", "S 3.20 0.01 1.58"]}], "lowest_neutral_shapes_of_the_search": [{"method": "r²SCAN+rVV10, roughly, in the small cell", "above_the_lowest_eV": 0.0, "net_spin_μB": 1, "structure": "One Sb lies 2.38 Å beyond the sheet's outer plane of atoms, in line with a site of S along the normal, with 1 S at 2.40 Å."}, {"method": "r²SCAN+rVV10, roughly, in the small cell", "above_the_lowest_eV": 0.04, "net_spin_μB": 3, "structure": "One Sb lies 2.87 Å beyond the sheet's outer plane of atoms, in a hollow, with 3 S at 3.42 Å. No covalent bond's length joins the Sb to the sheet."}], "run_times": ["r²SCAN+rVV10 single point in our DFT code (48 atoms): 18 s on 4 vCPUs (AMD EPYC).", "r²SCAN+rVV10 rough relaxations of the search, up to eight in turn, in our DFT code, 17 runs (49 atoms): 75 to 7,384 s each on 4 vCPUs (AMD EPYC 9755).", "relaxations with a learned potential, and not DFT (49 atoms): 2 s on one shared H100.", "r²SCAN+rVV10 single point in our DFT code, 5 runs (108 to 109 atoms): 32 to 207 s each on 16 vCPUs (AMD EPYC, AMD EPYC 9755, Intel Xeon 6975P-C).", "r²SCAN+rVV10 relaxation in our DFT code, 12 runs (109 atoms): 76 to 499 s each on 16 vCPUs (AMD EPYC 9755, Intel Xeon 6975P-C).", "HSE06 single point in our DFT code (108 atoms): 18 s on one H200.", "HSE06 relaxation in our DFT code, 7 runs (109 atoms): 15 to 44 s each on one H100.", "HSE06 search for a lower electronic state in our DFT code, 3 runs (109 atoms): 33 to 109 s each on one H100.", "r²SCAN+rVV10 search for a lower electronic state in our DFT code, 4 runs (109 atoms): 242 to 1,093 s each on 16 vCPUs (AMD EPYC 9755, Intel Xeon 6975P-C).", "screened hybrid single point in our DFT code (108 atoms): 24 s on one H200.", "screened hybrid single point with a search for a lower electronic state in our DFT code, 3 runs (109 atoms): 40 to 86 s each on one H100.", "rev-vdW-DF2 single point in our DFT code (108 atoms): 30 s on 16 vCPUs (AMD EPYC).", "rev-vdW-DF2 relaxation with a search for a lower electronic state in our DFT code, 3 runs (109 atoms): 153 to 326 s each on 16 vCPUs (AMD EPYC 9755, Intel Xeon 6975P-C).", "r²SCAN+rVV10 spin–orbit single point in our DFT code (108 atoms): 14 s on one H200.", "r²SCAN+rVV10 spin–orbit single point with a search for a lower electronic state in our DFT code, 3 runs (109 atoms): 18 to 42 s each on one H100.", "r²SCAN+rVV10 single point in our DFT code (243 atoms): 13 s on one H200.", "r²SCAN+rVV10 relaxation in our DFT code, 3 runs (244 atoms): 18 to 42 s each on one H100."]}